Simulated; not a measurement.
{"formula": "BaB6", "space_group": "Pm-3m", "property": "relaxed structure and ground state", "method": {"name": "r²SCAN", "program": "ABINIT 10.8.3", "in_general": "The crystal is relaxed with density functional theory in ABINIT, a plane-wave PAW code, using r²SCAN, a meta-GGA functional, with spin. DFT starts from a learned potential's guess (PET-MAD or PET-OMat) where that lies near the starting structure, and from the starting structure too where the guess goes far. A few collinear magnetic orders are tried wherever a moment survives, and the relaxation keeps the starting symmetry unless such an order lowers it. All this is at 0 K, for perfectly ordered crystals, without zero-point energy, spin–orbit coupling, a Hubbard U or long-range dispersion forces. ABINIT's PAW files are the JTH set, which was made with PBE."}, "structure": {"cell": {"a": 4.276}, "sites": [["Ba", "1a", 0, 0, 0], ["B", "6f", 0.2056, 0.5, 0.5]], "relaxed_in": "r²SCAN", "starting_structure": "a measured one from the Crystallography Open Database", "before_relaxation": {"space_group": "Pm-3m", "cell": {"a": 4.268}, "sites": [["Ba", "1a", 0, 0, 0], ["B", "6f", 0.207, 0.5, 0.5]]}}, "values": {"volume_Å3_per_atom": 11.17, "density_g_per_cm3": 4.3, "formation_energy_eV_per_atom": -0.483, "band_gap_eV": 0.0, "magnetic_order": "none"}, "measured": ["Measured at an unlisted temperature: a = 4.268 Å (Comptes Rendus Hebdomadaires des Seances de l'Academie des Sciences 234, 2621, 1952; COD 1009052). The relaxed volume is 0.6% larger. In the measured cell, the relaxed fractional coordinates put every atom within 0.01 Å of its measured place."], "notes_on_the_results": {"notes": ["Relaxed BaB₆: space group Pm-3m, 7 atoms in the primitive cell, 11.17 Å³ per atom, 4.30 g/cm³", "Neighbours: Ba has 24 B at 3.15 Å. B has 5 B (1 at 1.76 and 4 at 1.78 Å) and 4 Ba at 3.15 Å.", "Formation energy: −0.483 eV per atom, from bcc Ba (space group Im-3m) and α-rhombohedral B (space group R-3m).", "Magnetism: no moments survive from a start with parallel spins.", "Band gap (r²SCAN): none, or under 0.05 eV, as the valence and conduction bands touch or nearly do. The density of states at the Fermi level, averaged over about 0.1 eV, is under 0.02 per eV per atom."]}, "run_times": {"this_calculation": ["ABINIT, r²SCAN single point, 2 runs (7 atoms): 36 s (54 k-points, spin-polarised, light settings) and 43 s (9×9×9 k-mesh) on 16 vCPUs (Intel Xeon).", "The learned potential PET-OMat, finite-difference Hessian to precondition DFT's relaxation, 2 runs (7 atoms): 9 to 12 s each on 4 vCPUs (Intel Xeon).", "ABINIT, r²SCAN relaxation, 2 runs (7 atoms, 2 steps): 36 s (128 k-points) and 49 s (256 k-points) on 16 vCPUs (Intel Xeon).", "ABINIT, r²SCAN single point with band energies (7 atoms, 9×9×9 k-mesh, bands at 287 k-points): 78 s on 16 vCPUs (Intel Xeon).", "Together these used 66 vCPU-minutes."]}}